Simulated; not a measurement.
{"formula": "Ba3SnTeS4", "space_group": "Cmcm", "property": "Mössbauer parameters", "of": {"nucleus": "119Sn"}, "method": {"name": "r²SCAN+rVV10", "program": "dft", "known_error": "In our tests its isomer shifts missed 27 measured ones by 0.12 mm/s on average, and its splittings were typically a quarter off, and too large for tin(II)."}, "notes": ["The parameters are for atoms at rest. Velocities are for the γ ray of 23.87 keV. The splitting has the sign of eQVzz, for the excited level's tabulated quadrupole moment Q of −132 mb (Stone, IAEA, INDC(NDS)-0833, 2021).", "The isomer shift is against CaSnO₃ or SnO₂, from the density at the nucleus by a straight line that is fitted to the measured shifts of 27 sites. How well it ranks similar crystals hasn't been tested.", "Spin–orbit coupling is left out, which can move the gradients at and beside Sn and Te. In our tests it moved some heavy elements' by next to nothing, and Bi's in Bi₂Se₃ by over half.", "The remaining notes are on the crystal's structure and ground state.", "The gap in r²SCAN+rVV10 is typically 20 to 30% too narrow, by our tests.", "With spin–orbit coupling a gap in r²SCAN+rVV10 is usually too narrow, so it needn't be nearer the real one than the gap without."], "structure": {"cell": {"a": 6.968, "b": 16.442, "c": 9.795}, "sites": [["Ba", "4c", 0, 0.0498, 0.25], ["Ba", "8f", 0, 0.3456, 0.0164], ["Sn", "4c", 0, 0.8162, 0.25], ["Te", "4c", 0, 0.504, 0.25], ["S", "8f", 0, 0.1068, 0.5475], ["S", "8g", 0.2264, 0.2313, 0.25]], "relaxed_in": "r²SCAN+rVV10", "starting_structure": "a calculated one from the Open Quantum Materials Database"}, "values": {"sites": {"Sn": {"isomer_shift_mm_per_s": 1.19, "quadrupole_splitting_mm_per_s": -0.15, "Vzz_1e21_V_per_m2": 1.75, "asymmetry": 0.53, "Vzz_axis": "along a"}}}, "ground_state": {"method": "r²SCAN+rVV10", "program": "dft", "energy_above_hull_meV_per_atom": 10, "magnetic_order": "none"}, "notes_on_the_results": {"notes": ["By Löwdin's projections, Sn's valence shell holds 1.08 s and 2.09 p electrons, of which the p orbital along the axis of Vzz holds 0.68 electrons, and the two across it 0.70 each on average. These counts move charge from anions to cations, so they compare only between sites with like neighbours, and to about 0.03 electron. In our tests an imbalance of under 0.2 electron followed the gradient poorly. In a few test crystals an s electron was worth about +3.6 mm/s of shift, and a p electron −0.4."]}, "run_times": {"this_property": ["r²SCAN+rVV10 single point with electric field gradients (18 atoms, 72 k-points): 13 s on 16 vCPUs (AMD EPYC).", "r²SCAN+rVV10 single point (18 atoms, 72 k-points): 20 s on 16 vCPUs (Intel Xeon).", "Together these used 8.8 vCPU-minutes."]}}